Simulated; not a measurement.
{"formula": "ZrFeGa", "space_group": "Imma", "property": "plasma frequency and Fermi velocity", "method": {"name": "r²SCAN", "program": "The DFT code and BoltzTraP2 26.3.1", "known_error": "In our tests on 28 metals, its plasma frequencies missed the measured ones by 13% in the median and were mostly too high, most of all in the magnets Fe and FeSn, at 1.7 and 2.6 times the measured."}, "notes": ["BoltzTraP2 interpolated the bands from 865 irreducible k-points. The sums over the Fermi surface are at 300 K, without spin–orbit coupling. The plasma frequency is Drude's, unscreened. All electrons are taken to have one mean free path λ, which isn't calculated. Correlations that make electrons heavier are left out.", "These are the figures of the magnetic order that is given, and can change much with that order.", "The remaining notes are on the crystal's structure and ground state.", "r²SCAN puts the magnetic metals Cr, Fe and Co too low in energy beside many of their compounds, so one that has been made can seem unstable, most of all where that element is among its competing phases.", "r²SCAN can give a metal moments that are too large, or that the real one lacks, and can choose the wrong order."], "values": {"plasma_frequency_eV": 3.73, "rms_fermi_velocity_1e5_m_per_s": 3.78, "resistivity_times_mean_free_path_1e-16_ohm_m2": 14.5, "lowest_plasma_frequency_eV": 2.91, "highest_plasma_frequency_eV": 4.15, "resistivity_times_mean_free_path_along_best_axis_1e-16_ohm_m2": 12.0, "resistivity_times_mean_free_path_along_worst_axis_1e-16_ohm_m2": 22.0, "spin_polarisation_of_current_percent": 15}, "structure": {"cell": {"a": 5.079, "b": 5.23, "c": 7.173}, "sites": [["Zr", "4e", 0, 0.25, 0.6196], ["Fe", "4c", 0.25, 0.25, 0.25], ["Ga", "4a", 0, 0, 0]], "relaxed_in": "r²SCAN", "starting_structure": "a calculated one from the Alexandria database"}, "ground_state": {"method": "r²SCAN", "program": "dft", "energy_above_hull_meV_per_atom": 68, "magnetic_order": "ferrimagnetic"}, "notes_on_the_results": {"notes": ["The plasma frequency is 4.15 eV along c, 4.01 along b and 2.91 along a, with a root mean square of 3.73.", "The resistivity times λ is 12.0 × 10⁻¹⁶ Ω m² along c, 12.9 along b and 22.0 along a, with a harmonic mean of 14.5.", "The mean plasma frequency is 2.82 eV for the majority spin and 2.44 eV for the minority spin, which add in squares. In these sums the two spins have 0.31 and 0.28 states per eV and atom, with root-mean-square velocities of 3.97 and 3.57 × 10⁵ m/s. With one relaxation time, the current's spin polarisation is 15%, in favour of the majority spin."]}, "run_times": {"this_property": ["r²SCAN single point with band energies, 5 runs (6 atoms, 1,024 k-points, spin-polarised): from 16 s (bands at 125 k-points) to 26 s (bands at 865 k-points) on 16 vCPUs (AMD EPYC), summing to 1.7 min.", "BoltzTraP2, band interpolation and Boltzmann transport, 3 runs (6 atoms, 9 bands): from 5 s (125 irreducible k-points) to 10 s (865 irreducible k-points) on 4 vCPUs (AMD EPYC), summing to 21 s.", "Together these used 29 vCPU-minutes."]}}